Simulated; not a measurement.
{"formula": "Y8C3OSe3", "space_group": "R-3m", "property": "orbital make-up of the electronic states", "method": {"name": "r²SCAN, with Löwdin's projections of the states", "program": "our DFT code", "known_error": "In our tests on 61 crystals, our DFT code and VASP agreed within 0.05 eV on a centre and 1 point on a share nine times in ten, but another choice of orbitals often changes a share by 10 to 60% of itself, and typically moves a centre by 0.1 eV, or by 0.3 for an early metal's d and 0.7 for a metal's p."}, "notes": ["Our DFT code projects the states on free atoms' orbitals, made orthogonal by Löwdin's method, and our own script averages over energy, so counts and shares are approximate.", "A shell's centre is the mean energy of the middle 80% of its filled states, over all its element's atoms, and its marks are the means around their 10% and 90% points. Its count includes its share of the bonds, so a formally empty shell has one too.", "What a shell has below the lowest energy that is counted, as in the 2s bands of N, O and F, is left out, so its count can be short.", "Energies are from the Fermi level, and states are counted down to −12 eV. A shell may have gaps between its marks, so its centre is a mean and needn't be a level. Weight in a distant band can pull a mark far out, and the centre too.", "Densities of states are of both spins, and are converged to about 5%, except beside narrow peaks and in dips. Those at the Fermi level are averaged over about 0.1 eV, so beside a steep edge they take in its tail.", "The rest of the states lies in shells that aren't named, such as most elements' outer s, or in no orbital, as between the atoms. Most metals' empty p shells aren't projected on, so their neighbours' counts and shares take in part of that weight.", "The d shell of Y is wide enough to take in part of the neighbours' states, so its weight in the filled states and at the Fermi level can be too high.", "These states are calculated without spin–orbit coupling, which would split Se 4p."], "structure": {"cell": {"a": 7.426, "c": 19.397}, "sites": [["Y", "6c", 0, 0, 0.2348], ["Y", "18h", 0.1617, 0.8383, 0.0977], ["C", "9d", 0.5, 0, 0.5], ["O", "3b", 0, 0, 0.5], ["Se", "9e", 0.5, 0, 0]], "relaxed_in": "r²SCAN", "starting_structure": "a calculated one from the Alexandria database"}, "values": {"filled_shells": {"Y 4d": {"electrons_per_atom": 1.8, "centre_eV": -2.85, "lower_mark_eV": -7.2, "upper_mark_eV": -0.4}, "C 2p": {"electrons_per_atom": 3.4, "centre_eV": -2.18, "lower_mark_eV": -3.0, "upper_mark_eV": -1.7}, "O 2p": {"electrons_per_atom": 5.0, "centre_eV": -5.47, "lower_mark_eV": -5.8, "upper_mark_eV": -4.7}, "Se 4p": {"electrons_per_atom": 4.6, "centre_eV": -4.41, "lower_mark_eV": -5.5, "upper_mark_eV": -2.7}}, "states_at_the_fermi_level_per_eV_per_atom": 0.33, "mean_states_per_eV_per_atom_in_ranges_from_the_fermi_level": {"−1.5 to 0 eV": 0.2, "−0.3 to 0 eV": 0.26, "0 to 0.3 eV": 0.42, "0 to 1.5 eV": 0.37}, "shares_at_the_fermi_level_percent": {"Y 4d": 88, "C 2p": 4, "Se 4p": 3, "the rest": 4}, "states_at_the_fermi_level_per_eV_per_atom_of_its_element": {"Y 4d": 0.55, "C 2p": 0.073, "O 2p": 0.015, "Se 4p": 0.055}}, "ground_state": {"method": "r²SCAN", "program": "our DFT code", "energy_above_hull_meV_per_atom": 50, "magnetic_order": "none"}, "notes_on_the_results": {"notes": ["Within 1.5 eV of the Fermi level the density of states, per eV and atom and averaged over about 0.1 eV, is highest (0.44) at +0.25 eV. It stays above half of that from −0.23 to +0.47 eV. Within 1.5 eV of the Fermi level it is lowest (0.030) at −1.20 eV."]}, "run_times": {"this_property": ["Our DFT code, r²SCAN single point with density of states (15 atoms, 6×6×6 k-mesh, 11×11×11 k-mesh for the density of states): 29 s on 16 vCPUs (AMD EPYC)."]}}